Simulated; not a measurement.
{"formula": "Mg5Ir6Sn", "space_group": "Cmmm", "property": "relaxed structure and formation energy", "method": {"name": "r²SCAN", "program": "our DFT code", "known_error": "On alloys and other crystals with few anions or none in our tests, it missed measured formation enthalpies by 0.05 eV per atom and volumes by 1.5% on average. Its competing phases and elements may have used any of our builds. Put on one zero, their energies agreed within 0.13 meV per atom in nine of ten, but about one magnetic run in fifty ended in another state."}, "notes": ["A learned potential took the relaxation's first steps, and DFT finished it. No distortion of lower symmetry was looked for, except any that an order of spins or orbitals brings, so the crystal may be unstable against one.", "The values with spin–orbit coupling rest on a further run, with no atom moved. All the others leave it out. In our tests on six compounds, our DFT code and VASP differed by 0.01 eV per atom on average in the coupling's effect on the formation energy.", "The hull is built from a list of measured and predicted phases of these elements, in the same method. Most of those were relaxed by a learned potential and then loosely by DFT, which in a few left the potential's cell as it was.", "In our tests the cohesive energies of 22 transition metals missed by 0.4 eV per atom on average, and a compound carries its elements' errors in proportion.", "The states at the Fermi level are averaged over about 0.1 eV.", "A label such as Mg1 counts that element's sites, in the structure's order.", "The formation energy is relative to hcp Mg, fcc Ir and grey Sn.", "Our list of phases has no other structure of this formula, so none was compared.", "r²SCAN puts grey tin, the reference for Sn, about 0.1 eV per atom too far below white tin, the metal (against the real difference in Mehl et al., arXiv:2010.07168). So a metal's formation energy can be about 0.1 eV too high for each Sn atom, as our fit to measured intermetallics also finds, with a wide scatter. That changes its energy above the hull only where elemental Sn is a competing phase."], "structure": {"cell": {"a": 4.404, "b": 13.198, "c": 6.21}, "sites": [["Mg", "2a", 0, 0, 0], ["Mg", "4i", 0, 0.3341, 0], ["Mg", "4j", 0, 0.3303, 0.5], ["Ir", "4l", 0, 0.5, 0.2488], ["Ir", "8n", 0, 0.1668, 0.2478], ["Sn", "2d", 0, 0, 0.5]], "relaxed_in": "r²SCAN", "before_relaxation": {"source": "a calculated one from the Alexandria database", "space_group": "Cmmm", "cell": {"a": 4.431, "b": 13.275, "c": 6.313}, "sites": [["Mg", "2a", 0, 0, 0], ["Mg", "4i", 0, 0.3338, 0], ["Mg", "4j", 0, 0.3303, 0.5], ["Ir", "4l", 0, 0.5, 0.2486], ["Ir", "8n", 0, 0.1669, 0.2478], ["Sn", "2d", 0, 0, 0.5]]}}, "values": {"formation_energy_eV_per_atom": -0.375, "energy_above_hull_meV_per_atom": 39, "cohesive_energy_eV_per_atom": 4.92, "band_gap_eV": 0.0, "states_at_fermi_level_per_eV_per_atom": 0.36, "unenhanced_sommerfeld_coefficient_mJ_per_K2_per_mol_of_atoms": 0.84, "density_g_per_cm3": 12.82, "volume_Å3_per_atom": 15.04, "magnetic_order": "none", "formation_energy_with_spin_orbit_eV_per_atom": -0.346, "band_gap_with_spin_orbit_eV": 0.0, "states_at_fermi_level_with_spin_orbit_per_eV_per_atom": 0.46, "dimensions_of_bonding": 3, "is_polar": false, "nearest_neighbours_Å": {"Mg–Ir": 2.67, "Ir–Sn": 2.7}, "neighbours": {"Mg1": "8 Ir at 2.69 Å, 2 Sn at 3.10 Å and 4 Mg at 3.11 Å", "Mg2": "8 Ir (2 at 2.68 and 6 at 2.69 Å) and 6 Mg (4 at 3.11 and 2 at 3.13 Å)", "Mg3": "8 Ir (2 at 2.67, 4 at 2.70 and 2 at 2.73 Å), 4 Mg (2 at 3.06 and 2 at 3.11 Å) and 2 Sn at 3.14 Å", "Ir1": "6 Mg (2 at 2.68, 2 at 2.69 and 2 at 2.73 Å), 2 Sn at 2.70 Å and 6 Ir (1 at 3.09, 4 at 3.11 and 1 at 3.12 Å)", "Ir2": "7 Mg (1 at 2.67, 4 at 2.69 and 2 at 2.70 Å), 1 Sn at 2.70 Å and 6 Ir (1 at 3.08, 4 at 3.11 and 1 at 3.13 Å)", "Sn": "8 Ir at 2.70 Å and 6 Mg (2 at 3.10 and 4 at 3.14 Å)"}, "lowest_mixture_of_other_formulas": [{"formula": "MgIr", "space_group": "Cmce", "share_of_atoms": 0.5, "formation_energy_eV_per_atom": -0.401, "structure_is_from": "the Materials Project"}, {"formula": "Mg2Ir3Sn", "space_group": "P-3m1", "share_of_atoms": 0.5, "formation_energy_eV_per_atom": -0.427, "structure_is_by_analogy": true}], "energy_above_that_mixture_meV_per_atom": 39}, "notes_on_the_results": {"notes": ["The relaxed crystal is itself among the listed phases, one from Alexandria.", "No lower state came from starting with parallel spins."]}, "run_times": {"relaxation_and_ground_state": ["The learned potential PET-MAD, first guess at the structure, which DFT may not use (12 atoms): 12 s on 4 vCPUs (Intel Xeon).", "Our DFT code, r²SCAN single point, 5 runs (12 atoms): from 10 s (200 k-points, light settings) to 32 s (480 k-points) on 4 vCPUs (AMD EPYC), summing to 1.8 min.", "Our DFT code, r²SCAN relaxation, 2 runs (12 atoms, 4 steps): 9 s (192 k-points) and 14 s (480 k-points) on 16 vCPUs (AMD EPYC).", "Our DFT code, r²SCAN single point with band energies (12 atoms, 270 k-points, bands at 204 k-points): 17 s on 16 vCPUs (AMD EPYC).", "Our DFT code, r²SCAN single point with density of states (12 atoms, 135 k-points, 1,080-point k-mesh for the density of states): 10 s on 16 vCPUs (AMD EPYC).", "Our DFT code, r²SCAN+SOC single point with density of states (12 atoms, 135 k-points, 1,080-point k-mesh for the density of states): 41 s on 16 vCPUs (AMD EPYC).", "Together these used 32 vCPU-minutes."]}}